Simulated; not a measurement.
{"formula": "AgCuO2", "space_group": "Pmmm", "property": "relaxed structure and formation energy", "method": {"name": "r²SCAN", "program": "dft", "known_error": "On oxides and halides in our tests, it missed measured formation enthalpies by 0.07 eV per atom and volumes by 1% on average. Its competing phases and elements may have used any of our builds. Put on one zero, their energies agreed within 0.13 meV per atom in nine of ten, but about one magnetic run in fifty ended in another state."}, "notes": ["A learned potential took the relaxation's first steps, and DFT finished it. No distortion of lower symmetry was looked for, except any that an order of spins or orbitals brings, so the crystal may be unstable against one.", "The hull is built from a list of measured and predicted phases of these elements, in the same method. Most of those were relaxed by a learned potential and then loosely by DFT, which in a few left the potential's cell as it was.", "In our tests the cohesive energies of 22 transition metals missed by 0.4 eV per atom on average, and a compound carries its elements' errors in proportion.", "The states at the Fermi level are averaged over about 0.1 eV.", "The formation energy is relative to fcc Ag, fcc Cu and O₂ molecules.", "The relaxed crystal is itself among the listed phases, one from the Materials Project.", "r²SCAN binds monovalent Cu in oxides too weakly against divalent Cu and the metal, by about 0.1 eV for each Cu atom in our test against measurement. So it makes Cu₂O unstable against CuO and Cu, though the real one is stable.", "Without a U, r²SCAN can turn an insulating oxide or halide with moments into a metal.", "r²SCAN can give a metal moments that are too large, or that the real one lacks, and can choose the wrong order."], "caution": "Some of these results are doubtful; see the notes after them.", "structure": {"cell": {"a": 2.807, "b": 3.357, "c": 5.418}, "sites": [["Ag", "1a", 0, 0, 0], ["Cu", "1h", 0.5, 0.5, 0.5], ["O", "2r", 0, 0.5, 0.2727]], "relaxed_in": "r²SCAN", "before_relaxation": {"source": "a calculated one from the Alexandria database", "space_group": "Pmmm", "cell": {"a": 2.881, "b": 3.408, "c": 5.417}, "sites": [["Ag", "1a", 0, 0, 0], ["Cu", "1h", 0.5, 0.5, 0.5], ["O", "2r", 0, 0.5, 0.2701]]}}, "values": {"formation_energy_eV_per_atom": -0.477, "energy_above_hull_meV_per_atom": 34, "cohesive_energy_eV_per_atom": 3.59, "band_gap_eV": 0.0, "states_at_fermi_level_per_eV_per_atom": 0.44, "unenhanced_sommerfeld_coefficient_mJ_per_K2_per_mol_of_atoms": 1.04, "density_g_per_cm3": 6.62, "volume_Å3_per_atom": 12.76, "magnetic_order": "ferromagnetic", "kind_of_order_is_decided_in_this_method": false, "net_moment_μB_per_formula_unit": 0.18, "dimensions_of_bonding": 3, "is_polar": false, "nearest_neighbours_Å": {"Cu–O": 1.87, "Ag–O": 2.24}, "neighbours": {"Ag": "4 O at 2.24 Å and 2 Ag at 2.81 Å [AgO₄ square, angles 83 to 97°]", "Cu": "4 O at 1.87 Å [CuO₄ square, angles 83 to 97°]", "O": "2 Cu at 1.87 Å (97° apart) and 2 Ag at 2.24 Å"}, "shortest_distances_of_other_pairs_Å": {"Cu–Cu": 2.81, "Ag–Cu": 3.48}, "lowest_mixture_of_other_formulas": [{"formula": "AgO", "space_group": "P2_1/c", "share_of_atoms": 0.5, "formation_energy_eV_per_atom": -0.156, "structure_is_from": "the Materials Project"}, {"formula": "CuO", "space_group": "C2/c", "share_of_atoms": 0.5, "formation_energy_eV_per_atom": -0.771, "structure_is_from": "the Materials Project"}], "energy_above_that_mixture_meV_per_atom": -13}, "measured": ["Measured on CuAgO2 (R-3m): volume 12.39 Å³/atom (diffraction)."], "notes_on_the_results": {"notes": ["Through its 4 O, Ag shares edges with 2 Ag, and corners with 8 Cu. Through its 4 O, Cu shares edges with 2 Cu, and corners with 8 Ag.", "The crystal lies 34 meV per atom above another structure of this formula, in space group P6_3/mmc. That structure has a formation energy of −0.511 eV per atom and 11.7 Å³ per atom, and is listed with 8 atoms in its primitive cell. On its own mesh of k-points, that structure's gap is 0.3 eV in r²SCAN (a full calculation may find another magnetic order, and a gap that differs by about 1 eV). The Materials Project or the COD lists a sample in that space group.", "Another structure of this formula, a measured one (COD 1509290) in space group C2/m, lies 6 meV per atom below the crystal.", "The magnetic order is undecided, since the lowest states are too close to rank with confidence."]}, "run_times": {"relaxation_and_ground_state": ["The learned potential PET-MAD, first guess at the structure, which DFT may not use (4 atoms): 14 s on 4 vCPUs (AMD EPYC).", "r²SCAN single point, 12 runs: from 6 s (4 atoms, 336 k-points, light settings) to 20 s (8 atoms, 168 k-points, spin-polarised, light settings) on 4 vCPUs (AMD EPYC), summing to 2.2 min.", "r²SCAN single point, 2 runs (16 atoms, spin-polarised): 16 s (128 k-points, light settings) and 71 s (1,152 k-points) on 16 vCPUs (AMD EPYC).", "r²SCAN relaxation, 4 runs (4 atoms): from 9 s (720 k-points, spin-polarised, 5 steps) to 39 s (4,608 k-points, spin-polarised, 6 steps) on 16 vCPUs (AMD EPYC), summing to 1.8 min.", "r²SCAN single point with band energies (4 atoms, 4,608 k-points, bands at 660 k-points, spin-polarised): 25 s on 16 vCPUs (AMD EPYC).", "Together these used 69 vCPU-minutes."]}}